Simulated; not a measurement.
{"formula": "K2NaCrBr6", "space_group": "P2_1/c", "property": "orbital make-up of the electronic states", "method": {"name": "r²SCAN+U+rVV10 (U = 1 eV on Cr), with Löwdin's projections of the states", "program": "our DFT code", "known_error": "In our tests on eleven compounds of Cr to Ni, VASP's U, which acts on other orbitals than our DFT code's, gave the d states 1 to 9 points more of the valence edge, in one made the lowest empty state another band's, and moved the d states' centre up by up to 0.4 eV and the anion's p down by up to 0.6 in the five where those were compared, while another choice of orbitals often changes a share by 10 to 60% of itself."}, "notes": ["Our DFT code projects the states on free atoms' orbitals, made orthogonal by Löwdin's method, and our own script averages over energy, so counts and shares are approximate.", "A shell's centre is the mean energy of the middle 80% of its filled states, over all its element's atoms, and its marks are the means around their 10% and 90% points. Its count includes its share of the bonds, so a formally empty shell has one too.", "Energies are from the valence-band top, and states are counted down to −17 eV. A shell may have gaps between its marks, so its centre is a mean and needn't be a level. Weight in a distant band can pull a mark far out, and the centre too.", "The U lowers the filled states of the shell that it acts on and raises the empty ones, so these figures depend on its size.", "The shares of the highest filled and the lowest empty state are means over any states that are degenerate with them. Those within 0.3 eV can differ, since a flatter band nearby can outweigh that state.", "The rest of the states lies in shells that aren't named, such as most elements' outer s, or in no orbital, as between the atoms. Most metals' empty p shells aren't projected on, so their neighbours' counts and shares take in part of that weight.", "These states are calculated without spin–orbit coupling, which would split Br 4p.", "The remaining notes are on the crystal's structure and ground state.", "In our tests on five chlorides and bromides, the gap in r²SCAN with a U was up to 1.5 eV too narrow.", "r²SCAN+U+rVV10 can choose the wrong magnetic order, or give one to a crystal that really has none."], "caution": "The crystal's structure or ground state is in some doubt; see the notes after the results.", "values": {"filled_shells": {"K 3p": {"electrons_per_atom": 6.0, "centre_eV": -11.68, "lower_mark_eV": -11.7, "upper_mark_eV": -11.6}, "Cr 3d": {"electrons_per_atom": 4.5, "centre_eV": -1.96, "lower_mark_eV": -3.3, "upper_mark_eV": -0.4}, "Br 4p": {"electrons_per_atom": 5.6, "centre_eV": -1.21, "lower_mark_eV": -2.7, "upper_mark_eV": -0.1}}, "shares_within_0.3_eV_of_the_valence_band_top_percent": {"Br 4p": 96, "Cr 3d": 3, "the rest": 1}, "shares_within_0.3_eV_of_the_conduction_band_bottom_percent": {"Cr 3d": 57, "Br 4p": 36, "the rest": 7}, "shares_of_the_highest_filled_state_percent": {"Br 4p": 99, "the rest": 1}, "shares_of_the_lowest_empty_state_percent": {"Cr 3d": 59, "Br 4p": 30, "the rest": 11}, "other_spins_edge_below_the_valence_band_top_eV": 0.0, "other_spins_edge_above_the_conduction_band_bottom_eV": 1.56, "top_and_bottom_have_opposite_spins": true}, "structure": {"cell": {"a": 7.263, "b": 7.585, "c": 12.786, "beta": 124.81}, "sites": [["K", "4e", 0.2764, 0.0746, 0.7516], ["Na", "2a", 0, 0, 0], ["Cr", "2d", 0.5, 0, 0.5], ["Br", "4e", 0.1827, 0.009, 0.267], ["Br", "4e", 0.2556, 0.6802, 0.0424], ["Br", "4e", 0.3623, 0.2174, 0.0392]], "relaxed_in": "r²SCAN+U+rVV10 (U = 1 eV on Cr)", "starting_structure": "a calculated one from the Alexandria database"}, "ground_state": {"method": "r²SCAN+U+rVV10", "program": "our DFT code", "energy_above_hull_meV_per_atom": 4, "magnetic_order": "ferromagnetic", "kind_of_order_is_decided_in_this_method": false}, "notes_on_the_results": {"notes": ["The highest energy at which K 3p holds most of the states is −11.63 eV, and the next band begins 7.80 eV above that.", "The remaining notes are on the crystal's structure and ground state.", "The magnetic order is undecided, since the lowest states are too close to rank with confidence. The spins lie 7.3 Å or more apart and hardly couple, so they would be paramagnetic at all but the lowest temperatures."]}, "run_times": {"this_property": ["Our DFT code, r²SCAN+U+rVV10 single point with density of states (20 atoms, 48 k-points, 384-point k-mesh for the density of states, spin-polarised): 3.1 min on 16 vCPUs (Intel Xeon)."]}}